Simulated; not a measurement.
{"kind": "a ferroelectric domain wall in a random alloy", "material": "Al₀.₅₄₆Sc₀.₄₅₄N", "phase": "wurtzite (P6₃mc), whose non-polar parent has flat hexagonal layers. That phase is assumed, and needn't be the stable one, nor switch in practice", "condition": "on its own relaxed lattice", "wall": "180° wall on (21-30), an IDB* with a kink every 2½ cells, whose step moves those kinks", "method": "Plane-wave PAW DFT at 0 K, with no applied field and no zero-point energy, in the DFT code, whose builds are named with the runs below. The main method is r²SCAN+rVV10, on whose forces the structures were relaxed. The periodic cell has 216 sites and two walls, and is 29 Å long. It holds one random arrangement (number 1), with the guests spread evenly over the planes, and its lattice is the single domain's, relaxed in the host's shape. The wall's energy is the mean of four walls, from two cells in which the domains have changed places, so that the alloy's local preference for either domain cancels. One wall was then put at four places, 1.1 Å apart, which climbing elastic bands join. The learned potential PET-MAD proposed starts and steps. It relaxed 6 shaken copies of each single domain, 11 of each place of the wall and several starting paths for each band, and DFT tried the lowest. A copy of a single domain in which a row had reversed wasn't counted, though in a rich alloy one can be lower. The values in r²SCAN, PBEsol, LDA and HSE06 are single points on the main method's structures, stretched as each one's lattice of the pure host is, which tend to agree better than separate relaxations would. In a rich alloy the pure host's stretch leaves the other methods under stress. The DFT code's energies are on a shifted 2×2×1 k-mesh, at a cutoff of 540 eV (510 in HSE06). Its search for lower electronic states was on for each of those points, which were closed shells, without spin. Each step reverses only two columns, so its barrier goes by the few cations in those, and no mean is given.", "numerical_checks": "One arrangement in a small cell is only a sample. Along one series of AlScN the wall's energy strayed from a smooth trend by up to about 20%. Barriers hold only for the cell that is named, since in AlN eight lone defects' effects on one changed by 100% of their mean size, on average, in a cell of twice the area.", "series": ["The 180° wall on (21-30), an IDB* with a kink every 2½ cells, whose step moves those kinks, in AlN alloyed with Sc, in arrangement 1, changing the share of its Al that is replaced", "The 180° wall on (21-30), an IDB* with a kink every 2½ cells, whose step moves those kinks, in AlN with about 46% of its Al replaced, in arrangement 1, changing the guests"], "lab_check": "No measured barrier or binding energy was found, nor any directly measured wall energy, so those are unchecked. The main method met five of six marks on walls' structure and gap, which were set beforehand. At GaN's (10-10) wall one domain's Ga layers lie 7.5 pm along c from the other's N layers, against a measured 8 ± 1 (7% less), and the wall expands by 4.7 pm, against 0 ± 4, which is the miss (1.7% of the planes' spacing; Labat et al., doi:10.1021/acsnano.5b03857). That plane is lower than (11-20), as is seen. The gap there is unchanged within 0.4%, where luminescence suggests a fall of 0.55% (arXiv:1607.04036). That met its mark only barely, so small changes of a gap shouldn't be trusted. In GaN with 31% Sc, the steps between facing columns are 2% larger for the metals, and 15% smaller for N, than those imaged in a film that its authors modelled at that share (arXiv:2312.08645).", "wall_energy_mJ_per_m2": {"r²SCAN+rVV10": 201, "r²SCAN": 195, "PBEsol": 188, "LDA": 198, "HSE06": 191}, "agreement": "The methods agree on the sign of the wall's energy, and span 6% of the largest value.", "frame": "The wall lies in the xy plane, with the domain A above it and B below, and a step moves it upwards, so that B grows. From the non-polar parent, A's cations are shifted against its anions towards +x, and B's towards −x, and at a 90° wall both towards +z as well. A row is a line of atoms along x.", "steps": [{"band": 1, "cations_in_the_rows_that_reverse": {"Al": 2, "Sc": 2}, "barrier_upwards_and_downwards_eV": {"r²SCAN+rVV10": [0.315, 0.198], "r²SCAN": [0.327, 0.207], "PBEsol": [0.298, 0.201], "LDA": [0.307, 0.207], "HSE06": [0.326, 0.212]}}, {"band": 2, "cations_in_the_rows_that_reverse": {"Al": 2, "Sc": 2}, "barrier_upwards_and_downwards_eV": {"r²SCAN+rVV10": [0.159, 0.731], "r²SCAN": [0.163, 0.738], "PBEsol": [0.149, 0.659], "LDA": [0.157, 0.675], "HSE06": [0.154, 0.744]}}, {"band": 3, "cations_in_the_rows_that_reverse": {"Al": 2, "Sc": 2}, "barrier_upwards_and_downwards_eV": {"r²SCAN+rVV10": [0.512, 0.459], "r²SCAN": [0.506, 0.454], "PBEsol": [0.438, 0.379], "LDA": [0.461, 0.4], "HSE06": [0.488, 0.431]}}], "in_r²SCAN+rVV10": {"lattice_Å": {"a": 3.328, "c": 4.968}, "shift_between_the_domains_as_a_share_of_the_pure_host's": 0.819, "wall's_area_in_the_cell_Å2": 87.5, "pure_host's_wall_energy_mJ_per_m2": 292, "bonds_and_charges": {"about": "An ion's neighbours are the counter-ions within 1.27 times the mean of its three shortest bonds.", "in_a_single_domain": {"Al": {"ions_by_number_of_neighbours": {"4": 59}, "shortest_mean_longest_bond_Å": [1.85, 1.92, 2.024], "least_and_most_Bader_charge": [2.47, 2.5]}, "N": {"least_and_most_Bader_charge": [-2.5, -1.81]}, "Sc": {"ions_by_number_of_neighbours": {"4": 43, "5": 6}, "shortest_mean_longest_bond_Å": [2.002, 2.094, 2.632], "least_and_most_Bader_charge": [1.86, 1.91]}}, "within_2.9_Å_of_the_walls": {"Al": {"ions_by_number_of_neighbours": {"4": 26}, "shortest_mean_longest_bond_Å": [1.844, 1.923, 2.037], "least_and_most_Bader_charge": [2.48, 2.5]}, "N": {"least_and_most_Bader_charge": [-2.5, -1.8]}, "Sc": {"ions_by_number_of_neighbours": {"4": 20, "5": 2}, "shortest_mean_longest_bond_Å": [2.007, 2.088, 2.6], "least_and_most_Bader_charge": [1.86, 1.9]}}}}, "gap_on_the_k-mesh,_which_misses_Γ,_in_a_single_domain_and_with_the_walls_eV": {"r²SCAN+rVV10": [3.79, 3.55], "HSE06": [4.7, 4.44]}, "structure_in_r²SCAN+rVV10": {"about": "The atoms within 2.9 Å of the plane where the domains were joined, in Å.", "cell": [[9.937, 0.0, 0.0], [0.0, 8.804, 0.0], [0.006, 3.118, 29.51]], "atoms": ["Al -0.443 2.557 -2.893", "Al 2.063 4.362 -2.560", "N 0.137 4.313 -2.426", "Al 7.081 4.441 -2.609", "N 5.232 4.544 -2.664", "Al -0.546 8.187 -1.788", "N 2.780 8.196 -1.816", "Sc 4.829 8.151 -1.833", "N 7.429 8.172 -1.859", "Sc 2.121 1.276 -1.610", "N -0.057 1.229 -1.534", "Al 7.094 1.335 -1.571", "N 5.157 1.347 -1.587", "Al -0.454 5.030 -0.786", "N 2.662 4.928 -0.885", "Sc 4.775 5.008 -0.709", "N 7.505 5.022 -0.783", "Sc 2.131 6.853 -0.461", "N -0.063 6.890 -0.440", "Al 7.097 6.867 -0.384", "N 5.128 6.940 -0.202", "Al 0.133 1.848 0.275", "N 2.127 1.825 0.336", "Sc 5.097 1.888 0.391", "N 7.203 1.983 0.232", "Sc 2.502 3.753 0.804", "N -0.288 3.697 0.597", "Al 7.688 3.733 0.687", "N 4.631 3.783 0.969", "Al 0.121 7.536 1.381", "N 2.049 7.448 1.484", "Al 5.297 7.450 1.585", "N 7.206 7.380 1.425", "Sc 2.657 0.553 1.835", "N -0.286 0.585 1.626", "Sc 7.555 0.588 1.765", "N 4.869 0.479 1.949", "Sc 0.019 4.380 2.589", "N 2.074 4.297 2.762", "Al 5.278 4.351 2.618", "N 7.252 4.332 2.529", "N -0.381 6.387 2.771", "Al 7.674 6.263 2.839"]}, "run_times": ["r²SCAN+rVV10 relaxation of the unit cell, with starts or steps proposed by the learned potential PET-MAD, and its Berry phases (4 atoms): 26 s on 8 vCPUs (AMD EPYC).", "r²SCAN+rVV10 relaxations and elastic bands of a clean wall in the DFT code, with starts or steps proposed by the learned potential PET-MAD (108 atoms): 710 s on 8 vCPUs (AMD EPYC).", "r²SCAN+rVV10 single points, with a search for lower electronic states (108 atoms): 142 s on 8 vCPUs (AMD EPYC).", "r²SCAN+rVV10 relaxations of the alloy's two single domains, in the DFT code, with starts or steps proposed by the learned potential PET-MAD (216 atoms): 434 s on 8 vCPUs (AMD EPYC).", "r²SCAN+rVV10 relaxations of the alloy with the wall at one place, in the DFT code, with starts or steps proposed by the learned potential PET-MAD, 5 runs (216 atoms): 279 to 351 s each on 8 vCPUs (AMD EPYC).", "r²SCAN+rVV10 elastic bands of one step of the wall, in the DFT code, with starts or steps proposed by the learned potential PET-MAD (216 atoms): 1,561 s on 16 vCPUs (AMD EPYC).", "r²SCAN+rVV10 elastic bands of one step of the wall, in the DFT code, with starts or steps proposed by the learned potential PET-MAD, 2 runs (216 atoms): 2,230 to 2,234 s each on 8 vCPUs (AMD EPYC).", "r²SCAN+rVV10 single points, with a search for lower electronic states (216 atoms): 1,337 s on 16 vCPUs (AMD EPYC).", "r²SCAN relaxation of the unit cell, with starts or steps proposed by the learned potential PET-MAD, and its Berry phases (4 atoms): 22 s on 8 vCPUs (AMD EPYC).", "r²SCAN single points, with a search for lower electronic states (216 atoms): 1,254 s on 16 vCPUs (AMD EPYC).", "PBEsol relaxation of the unit cell, with starts or steps proposed by the learned potential PET-MAD, and its Berry phases (4 atoms): 20 s on 8 vCPUs (AMD EPYC).", "PBEsol single points, with a search for lower electronic states (216 atoms): 371 s on 16 vCPUs (AMD EPYC).", "LDA relaxation of the unit cell, with starts or steps proposed by the learned potential PET-MAD, and its Berry phases (4 atoms): 17 s on 8 vCPUs (AMD EPYC).", "LDA single points, with a search for lower electronic states (216 atoms): 306 s on 16 vCPUs (AMD EPYC).", "HSE06 relaxation of the unit cell, with starts or steps proposed by the learned potential PET-MAD (4 atoms): 19 s on 8 vCPUs (AMD EPYC).", "HSE06 single points, with a search for lower electronic states (216 atoms): 169 s on one H200."]}